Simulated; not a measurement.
{"formula": "PbPdBr6", "space_group": "C2/c", "property": "electric field gradients and quadrupole couplings", "method": {"name": "r²SCAN+rVV10", "program": "dft", "known_error": "In our tests on 74 crystals, 83 quadrupole couplings of various elements lay typically 10% from the measured ones, and within 25% four times in five, though small ones can be far off."}, "notes": ["The gradients are for atoms at rest. Vzz is the tensor's principal value of largest size. A coupling is the size of eQVzz/h, for the isotope's tabulated quadrupole moment Q (Stone, IAEA, INDC(NDS)-0833, 2021). A site's number counts its element's sites in the structure's order.", "Spin–orbit coupling is left out, which can move the gradients at and beside Pb. In our tests it moved some heavy elements' by next to nothing, and Bi's in Bi₂Se₃ by over half.", "We haven't compared a gradient at Pb with measurement, so the known error doesn't cover it.", "The remaining notes are on the crystal's structure and ground state.", "In our tests on compounds of Rh, Ir, Pd, Pt or Au with oxygen or a halogen, the gap in r²SCAN+rVV10 was typically 30 to 50% narrower than HSE06's, which may itself be too wide."], "caution": "Some of these results are doubtful; see the notes after them.", "structure": {"cell": {"a": 9.701, "b": 9.085, "c": 10.612, "beta": 87.88}, "sites": [["Pb", "4e", 0, 0.0688, 0.25], ["Pd", "4c", 0.25, 0.25, 0], ["Br", "8f", 0.009, 0.3162, 0.0646], ["Br", "8f", 0.1985, 0.2805, 0.774], ["Br", "8f", 0.1867, 0.0142, 0.4973]], "relaxed_in": "r²SCAN+rVV10", "starting_structure": "a calculated one from the Alexandria database"}, "values": {"sites": {"Pb": {"Vzz_1e21_V_per_m2": 11.3, "asymmetry": 0.09}, "Pd": {"Vzz_1e21_V_per_m2": null}, "Br1": {"Vzz_1e21_V_per_m2": 48.1, "asymmetry": 0.45, "Vzz_axis": "towards a neighbouring Pd", "isotope": "79Br", "quadrupole_coupling_size_MHz": 359, "highest_NQR_line_MHz": 185}, "Br2": {"Vzz_1e21_V_per_m2": 51.1, "asymmetry": 0.4, "Vzz_axis": "towards a neighbouring Pd", "isotope": "79Br", "quadrupole_coupling_size_MHz": 381, "highest_NQR_line_MHz": 196}, "Br3": {"Vzz_1e21_V_per_m2": 48.5, "asymmetry": 0.22, "Vzz_axis": "towards a neighbouring Pd", "isotope": "79Br", "quadrupole_coupling_size_MHz": 362, "highest_NQR_line_MHz": 182}}}, "ground_state": {"method": "r²SCAN+rVV10", "program": "dft", "energy_above_hull_meV_per_atom": 8, "magnetic_order": "none"}, "notes_on_the_results": {"notes": ["In 10²¹ V/m², Vzz comes out as +0.67 (asymmetry 1.00) at Pd. That isn't given as a value, since it's what is left of large parts that cancel, on which our codes have disagreed.", "By Löwdin's projections, Br1's p orbital along the axis of Vzz holds 1.49 electrons, and the two across it 1.87 each on average; Br2's p orbital along the axis of Vzz holds 1.49 electrons, and the two across it 1.90 each on average; Br3's p orbital along the axis of Vzz holds 1.50 electrons, and the two across it 1.88 each on average. These counts move charge from anions to cations, so they compare only between sites with like neighbours, and to about 0.03 electron. In our tests such counts followed large changes of a gradient, but not always those of about 10%.", "Where the asymmetry is near 1, Vzz's sign and axis say little.", "The remaining notes are on the crystal's structure and ground state.", "The crystal's relaxation moved far from the starting structure.", "The crystal lies 8 meV per atom above another structure of this formula, one from our own calculations in space group P4_2/m."]}, "run_times": {"this_property": ["r²SCAN+rVV10 single point with electric field gradients (16 atoms, 96 k-points): 9 s on 16 vCPUs (AMD EPYC).", "r²SCAN+rVV10 single point (16 atoms, 96 k-points): 10 s on 16 vCPUs (AMD EPYC).", "Together these used 5.1 vCPU-minutes."]}}